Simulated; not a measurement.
{"formula": "GaCrF6", "space_group": "R-3", "property": "magnetic ground state among collinear orders", "method": {"name": "r²SCAN+U (U = 1 eV on Cr)", "program": "dft", "known_error": "On oxides and halides with a U in our tests, it told rightly whether a magnet has a net moment or is an antiferromagnet in 158 of 184, missed measured ordered moments by 0.3 μB on average, and gave an order to 10 of 11 that really have none. Its competing phases and elements may have used one too. Put on one zero, their energies agreed within 0.13 meV per atom in nine of ten, but about one magnetic run in fifty ended in another state."}, "notes": ["The moments are spins alone, and a site's is that within a sphere whose radius is about 0.4 of its atom's shortest bond.", "In our tests on five chlorides and bromides, the gap in r²SCAN with a U was up to 1.5 eV too narrow. We have tested no fluoride, whose gap may be several eV too narrow."], "caution": "Some of these results are doubtful; see the notes after them.", "values": {"magnetic_order": "ferromagnetic", "kind_of_order_is_decided_in_this_method": true, "net_moment_μB_per_formula_unit": 3.0, "magnetisation_T": 0.38, "site_moments_μB": {"Cr": 2.42}, "list_of_orders": [{"order": "parallel spins", "energy_meV_per_magnetic_atom": 0}, {"order": "spins opposed in 2/3 of the Cr–Cr pairs at 4.94 Å and 1/3 at 5.24 Å", "energy_meV_per_magnetic_atom": 0.6}, {"order": "spins opposed in none of the Cr–Cr pairs at 4.94 Å and all at 5.24 Å", "energy_meV_per_magnetic_atom": 0.8}, {"order": "spins opposed in 2/3 of the Cr–Cr pairs at 4.94 Å and 2/3 at 5.24 Å", "energy_meV_per_magnetic_atom": 0.9}]}, "structure": {"cell": {"a": 4.938, "c": 13.195}, "sites": [["Ga", "3a", 0, 0, 0], ["Cr", "3b", 0, 0, 0.5], ["F", "18f", 0.0023, 0.3776, 0.7494]], "relaxed_in": "r²SCAN+U (U = 1 eV on Cr)", "starting_structure": "a calculated one, made by putting other elements into a structure from the Materials Project or the Crystallography Open Database and relaxing it with the learned potential PET-OMat"}, "ground_state": {"method": "r²SCAN+U", "program": "dft", "energy_above_hull_meV_per_atom": 1}, "notes_on_the_results": {"notes": ["By their coarse meshes of k-points, the list's energies can be several meV off.", "The lowest orders that were compared lie within 1 meV per magnetic atom of each other, so in this method the crystal would order only below about 10 K, if at all, unless other pairs of spins couple more strongly.", "This is the lowest state found from five collinear starts. The list's distances and energies, per Cr, are from rougher runs with fewer k-points, on the structure relaxed from parallel spins. With the full k-points, and relaxed only where that promised a gain, the best other state lies 0.6 meV per Cr higher. The list leaves out the state without moments, which lies at +3578."]}}